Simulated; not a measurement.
{"formula": "AgAuF4", "space_group": "I4/mcm", "property": "point defect", "of": {"defect": "Ag on Au's site"}, "method": {"name": "r²SCAN supercell at one k-point, searched from several starting structures in PBEsol, corrected for its size, and set against HSE06's band edges", "program": "VASP 6.6.1, with our DFT code for the band edges and the permittivity, and pydefect 0.10.1 for the correction", "known_error": "This sort of defect wasn't checked systematically, but donors' levels deeper than 0.1 eV were 0.4 eV from measured ones on average, and anion vacancies' 0.6 eV; formation energies were 0.5 eV off for Schottky and Frenkel pairs, nearly all in halides, and a like calculation of neutral oxygen vacancies was 0.8 eV off."}, "notes": ["Charges from 0 to −4 were calculated, in a supercell of 60 atoms whose images lie 10.5 Å apart. There, at one mean-value k-point, away from Γ, VASP relaxed 16 defect structures with PBEsol, and then, with r²SCAN, the best at each charge that the defect held. A relaxation stops, often at its first step in the second functional, once it is predicted to gain under 4 meV more in the first or 8 meV in the second, and that gain is counted. One that runs out of steps may have up to 50 meV left. The size correction (after Kumagai and Oba) uses a static permittivity of 5.6 to 6.9 by axis.", "The band edges are HSE06's, by our DFT code, 2.7 eV apart. Aligned by the mean electrostatic potential, HSE06's valence-band top lies 0.91 eV below r²SCAN's, and its conduction-band bottom 0.59 eV above r²SCAN's, whose gap is 1.17 eV with the supercell's settings. These values leave out spin–orbit coupling, which narrows the ground state's gap by 0.03 eV. Unless it is said below, a deep level stays put while those edges move, so its depth changes by that edge's shift.", "Only the nearest neighbours are listed, so longer bonds may be left out.", "The remaining notes are on the crystal's structure and ground state.", "r²SCAN puts Cu's and Ag's filled d levels too high, so such a compound's gap is typically 1 to 2 eV too narrow, and can close."], "caution": "Some of these results are doubtful; see the notes after them.", "structure": {"cell": {"a": 5.731, "c": 10.746}, "sites": [["Ag", "4a", 0, 0, 0.25], ["Au", "4d", 0, 0.5, 0], ["F", "16l", 0.1709, 0.6709, 0.1277]], "relaxed_in": "r²SCAN", "starting_structure": "a measured one from the Crystallography Open Database"}, "values": {"stable_charges": null, "transition_levels": null, "formation_energy_with_fermi_level_at_valence_band_top_eV": null, "formation_energy_with_fermi_level_in_mid_gap_eV": null}, "ground_state": {"method": "r²SCAN", "program": "our DFT code", "energy_above_hull_meV_per_atom": 0, "magnetic_order": "none"}, "notes_on_the_results": {"notes": ["The defect's levels aren't settled, since at a charge of 0, −3 and −4 a run didn't finish or didn't settle.", "The study goes on without counting those runs of the defect, so none of the numbers below is settled. That leaves no calculated state at a charge of −3, though one there may be stable. It may lie far lower, so any formation energy below may be far too high, and any charge beyond those that were calculated is a guess. As the Fermi level rises through the gap, the defect's charge goes from 0 to −1. (0/−1) lies 1.58 eV above the valence-band top and 1.09 eV below the conduction-band bottom.", "At a charge of −1, with one unpaired electron and 53% of the atoms' spin on one Ag, it has 4 F at 2.10 Å, where Au had 4 F at 1.95 Å. At a charge of 0, it has 4 F at 1.99 Å, where Au had 4 F at 1.95 Å.", "Formation energy, not settled: 0.02 eV with the Fermi level in mid-gap (0.02 eV at the valence-band top and −1.06 eV at the conduction-band bottom), under the conditions of growth that favour the defect most, with chemical potentials, counted from the elements at 0 K, of −0.65 eV for Ag and −0.42 eV for Au, in equilibrium with solid AgF₂ from the Materials Project. Under the conditions that favour it least, it costs 1.29 eV more. Where the energy is below zero, the defect would form until it had moved the Fermi level.", "At a charge of −1 the defect can capture a hole from the valence-band top, which frees 1.58 eV. Its luminescence isn't settled, since its levels aren't, so these numbers are only for information. The atoms then move, by 1.8 amu^½ Å in mass-weighted distance, and give 0.32 eV to phonons, so the emission peaks at 1.26 eV. Of that relaxation, 0.13 eV is the correction for the cell's size, mostly for the ions' polarisation beyond it. The motion and its forces are only those within the cell. By the forces that set off that motion, the phonons' mean energy is 35 meV, and so the Huang–Rhys factor is 9.2. That makes the band 0.25 eV wide at half its height in the cold, and 0.33 eV at 300 K. The two states' parabolas cross 1.2 eV up, which is the classical barrier to capture without light. Any error in HSE06's gap passes into these energies.", "At a charge of 0, −3 and −4 at least one starting structure didn't settle, or rearranged the whole cell, and is left out. Where Ag has a partly filled d or f shell, its levels are less sure, since r²SCAN misplaces such a shell. No run was made at a positive charge, since the search stops where PBEsol shows no level of the defect's own for more holes, so such a state isn't ruled out. Not every starting structure settled in the search for a distortion that traps a hole at a charge of −2, so a lower state at a charge of −1 may have been missed."]}, "run_times": {"this_property": ["Our DFT code, r²SCAN single point, 2 runs (12 atoms): 8 s (75 k-points) and 9 s (245 k-points) on 4 vCPUs (AMD EPYC).", "Our DFT code, HSE06 single point with band energies (12 atoms, 5×5×5 k-mesh, bands at 1 k-point): 54 s on 16 vCPUs (AMD EPYC).", "Our DFT code, r²SCAN single point with band energies (12 atoms, 5×5×5 k-mesh, bands at 4 k-points): 8 s on 4 vCPUs (AMD EPYC).", "Our DFT code, r²SCAN DFPT Γ-point phonons, permittivity and Born charges with their ground state (12 atoms, 147 k-points, further k-points of its own for the field's response): 42 s on 16 vCPUs (AMD EPYC).", "pydefect, finite-size charge corrections, 15 runs: 2 to 5 s each on 4 vCPUs, summing to 42 s.", "Its runs, timed or not, include those on the perfect crystal, and any on an element, but not those behind its hull of competing phases."]}}